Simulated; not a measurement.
{"formula": "ZnScAlO4", "space_group": "Imma", "property": "phonon spectrum", "method": {"name": "harmonic phonons by finite displacements in r²SCAN", "program": "The DFT code for the forces and phonopy 4.13 for the interpolation, with our own scripts for the force constants and sums", "known_error": "In our tests of r²SCAN on insulators without moments, the highest optical frequency at Γ, without any longitudinal shift, was typically 1.3% from the measured one (91 crystals) and the entropy at 298 K 1.2% (62), with nine in ten within about 6 and 4%, but one soft polar mode was 30% too low."}, "notes": ["The force constants are from frozen waves at 5 distinct wavevectors, on a superlattice that is at least 11 Å across.", "The LO–TO splitting is from Born charges and ε∞ found by perturbation theory with r²SCAN.", "The optical frequencies at Γ are without the shift of the longitudinal modes.", "The sums over the modes are given whether or not the crystal survives to each temperature, and leave out anharmonicity and thermal expansion.", "An instability between the calculated wavevectors could be missed, as could a weak one to a uniform strain.", "The Debye temperature is that of a Debye spectrum with the same mean frequency, and can lie far from the usual one, which rests on the sound waves.", "The dispersion's lines are in the reciprocal axes of the conventional cell, and run from Γ up to the wave that doubles the primitive cell. A point with * is interpolated, which is least sure for the lowest branches, and can make a real mode imaginary. At ζ = 0 the longitudinal modes have their shift for that direction.", "Wavevectors q are in the reciprocal axes of the conventional cell.", "The remaining notes are on the crystal's structure and ground state.", "The gap in r²SCAN is typically 20 to 30% too narrow, by our tests."], "structure": {"cell": {"a": 5.839, "b": 6.059, "c": 8.416}, "sites": [["Zn", "4e", 0, 0.25, 0.6237], ["Sc", "4a", 0, 0, 0], ["Al", "4c", 0.25, 0.25, 0.25], ["O", "8h", 0, 0.0345, 0.248], ["O", "8i", 0.2387, 0.25, 0.0226]], "relaxed_in": "r²SCAN", "starting_structure": "a calculated one from the Alexandria database"}, "values": {"has_imaginary_modes": false, "highest_frequency_cm-1": 753, "optical_frequencies_at_gamma_cm-1": [139, 149, 159, 164, 180, 187, 195, 197, 212, 302, 324, 328, 346, 353, 355, 393, 394, 407, 409, 423, 438, 443, 448, 450, 456, 464, 476, 506, 511, 531, 559, 578, 589, 590, 598, 603, 626, 665, 696], "highest_longitudinal_frequency_at_gamma_cm-1": 753, "frequencies_at_zone_boundary_cm-1": {"q = (1/2, 0, 1/2)": [99, 105, 125, 137, 143, 154, 165, 199, 199, 233, 261, 296, 304, 311, 355, 360, 374, 374, 383, 385, 395, 402, 408, 422, 434, 455, 473, 478, 491, 513, 517, 536, 541, 554, 559, 578, 586, 607, 633, 637, 705, 731], "q = (0, 1/2, 1/2)": [104, 113, 125, 135, 147, 173, 178, 184, 210, 257, 258, 267, 308, 312, 327, 337, 365, 383, 387, 388, 410, 411, 430, 437, 455, 458, 462, 471, 487, 510, 510, 524, 526, 549, 569, 569, 581, 596, 661, 674, 676, 739], "q = (0, 0, 1)": [112, 133, 134, 142, 165, 168, 176, 205, 207, 271, 280, 291, 300, 310, 318, 324, 347, 373, 390, 407, 410, 414, 415, 440, 443, 464, 474, 475, 506, 524, 524, 533, 540, 551, 553, 568, 588, 620, 636, 652, 672, 706], "q = (1/2, 1/2, 0)": [129, 129, 139, 139, 157, 157, 183, 183, 244, 244, 284, 284, 306, 306, 333, 333, 367, 367, 390, 390, 409, 409, 429, 429, 471, 471, 479, 479, 490, 490, 522, 522, 534, 534, 585, 585, 599, 599, 658, 658, 675, 675]}, "dispersion_cm-1": {"(ζ, 0, 0)": {"ζ = 0": [0, 0, 0, 139, 149, 159, 164, 180, 187, 195, 197, 221, 302, 324, 328, 346, 353, 355, 393, 407, 409, 423, 433, 438, 443, 449, 450, 464, 476, 506, 511, 531, 538, 559, 589, 590, 598, 603, 626, 665, 696, 741], "ζ = 1/2*": [83, 125, 139, 149, 153, 167, 177, 181, 192, 226, 231, 293, 311, 317, 346, 351, 380, 380, 380, 393, 397, 408, 413, 433, 436, 448, 472, 487, 491, 508, 509, 534, 542, 555, 556, 583, 587, 610, 632, 643, 697, 722], "ζ = 1": [112, 133, 134, 142, 165, 168, 176, 205, 207, 271, 280, 291, 300, 310, 318, 324, 347, 373, 390, 407, 410, 414, 415, 440, 443, 464, 474, 475, 506, 524, 524, 533, 540, 551, 553, 568, 588, 620, 636, 652, 672, 706]}, "(0, ζ, 0)": {"ζ = 0": [0, 0, 0, 141, 149, 159, 169, 180, 187, 195, 197, 212, 302, 324, 328, 346, 355, 393, 394, 407, 409, 417, 427, 438, 443, 448, 450, 456, 476, 506, 511, 531, 531, 578, 589, 590, 598, 603, 626, 665, 696, 739], "ζ = 1/2*": [112, 129, 134, 142, 143, 165, 199, 217, 217, 223, 232, 260, 267, 325, 326, 363, 366, 387, 388, 399, 407, 420, 425, 445, 445, 456, 468, 471, 493, 497, 502, 521, 544, 546, 557, 572, 576, 618, 670, 674, 681, 710], "ζ = 1": [112, 133, 134, 142, 165, 168, 176, 205, 207, 271, 280, 291, 300, 310, 318, 324, 347, 373, 390, 407, 410, 414, 415, 440, 443, 464, 474, 475, 506, 524, 524, 533, 540, 551, 553, 568, 588, 620, 636, 652, 672, 706]}, "(0, 0, ζ)": {"ζ = 0": [0, 0, 0, 139, 149, 159, 164, 180, 187, 197, 199, 212, 318, 324, 328, 346, 353, 355, 393, 394, 407, 423, 432, 438, 443, 448, 456, 464, 476, 506, 506, 531, 559, 560, 578, 590, 594, 603, 626, 660, 696, 753], "ζ = 1/2*": [82, 89, 131, 140, 158, 167, 173, 176, 198, 209, 210, 243, 315, 322, 331, 344, 357, 365, 394, 411, 412, 415, 429, 430, 444, 454, 462, 488, 495, 522, 522, 524, 530, 540, 556, 565, 591, 630, 632, 655, 702, 724], "ζ = 1": [112, 133, 134, 142, 165, 168, 176, 205, 207, 271, 280, 291, 300, 310, 318, 324, 347, 373, 390, 407, 410, 414, 415, 440, 443, 464, 474, 475, 506, 524, 524, 533, 540, 551, 553, 568, 588, 620, 636, 652, 672, 706]}}, "density_of_states": {"bin_width_cm-1": 40, "percent_of_modes": [0, 1, 2, 9, 6, 5, 3, 4, 6, 9, 10, 9, 8, 8, 7, 3, 4, 3, 1]}, "mean_frequency_cm-1": 397, "mean_frequency_by_element_cm-1": {"Zn": 180, "Sc": 309, "Al": 391, "O": 474}, "debye_temperature_of_the_mean_frequency_K": 761, "widest_gap_cm-1": 0, "zero_point_energy_meV_per_atom": 73.7, "vibrational_free_energy_meV_per_atom": {"50 K": 74, "100 K": 73, "200 K": 67, "298 K": 54, "600 K": -20, "1000 K": -172}, "vibrational_entropy_J_per_K_mol_atoms": {"50 K": 0.5, "100 K": 2.8, "200 K": 9.3, "298 K": 15.6, "600 K": 30.3, "1000 K": 42.3}, "isochoric_heat_capacity_J_per_K_mol_atoms": {"50 K": 1.5, "100 K": 5.6, "200 K": 13.5, "298 K": 18.2, "600 K": 22.9, "1000 K": 24.2}, "isochoric_specific_heat_at_298_K_J_per_g_K": 0.633, "mean_on_site_force_constant_N_per_m": {"Zn": 153, "Sc": 317, "Al": 276, "O": 228}, "rms_displacement_along_one_axis_at_298_K_Å": {"Zn": 0.072, "Sc": 0.065, "Al": 0.063, "O": 0.066}, "rms_displacement_along_one_axis_at_0_K_Å": {"Zn": 0.041, "Sc": 0.04, "Al": 0.044, "O": 0.051}, "rms_displacement_by_axis_at_298_K_Å": {"Zn": {"a": 0.067, "b": 0.079, "c": 0.07}, "Sc": {"a": 0.069, "b": 0.058, "c": 0.067}, "Al": {"a": 0.061, "b": 0.067, "c": 0.06}, "O": {"a": 0.066, "b": 0.068, "c": 0.066}}}, "ground_state": {"method": "r²SCAN", "program": "dft", "energy_above_hull_meV_per_atom": 72, "magnetic_order": "none"}, "notes_on_the_results": {"notes": ["The zone's boundary is listed only where a wave doubles the cell. The softest mode there has 49% of its kinetic energy on Sc, 32% on Zn and 18% on O, and moves the atoms mostly along b. Sc moves furthest.", "The spectrum has no gap wider than 6 cm⁻¹."]}, "run_times": {"this_property": ["r²SCAN single point, 65 runs: from 10 s (14 atoms, 4×4×4 k-mesh) to 35 s (28 atoms, 32 k-points) on 4 vCPUs (AMD EPYC), summing to 28 min.", "r²SCAN DFPT permittivity and Born charges with their ground state (14 atoms, 4×4×4 k-mesh, further k-points of its own for the field's response): 19 s on 16 vCPUs (AMD EPYC).", "phonopy, phonon spectrum and thermal properties from given force constants (14 atoms): 14 s on 4 vCPUs (Intel Xeon).", "phonopy, phonon density of states from given force constants (14 atoms): 7 s on 4 vCPUs (Intel Xeon).", "phonopy, phonon dispersion from given force constants (14 atoms): 2 s on 4 vCPUs (Intel Xeon).", "Together these used 2.0 vCPU-hours."]}}